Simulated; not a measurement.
{"what": "The passage of one Sn atom through monolayer 1H-MoS₂ with a vacancy of one Mo and all its six S neighbours.", "series": ["Metals through monolayer 1H-MoS₂ with a vacancy of one Mo and all its six S neighbours (the metal changes)", "Sn through openings in monolayer 1H-MoS₂ (the opening changes)"], "method": "Plane-wave PAW DFT in our DFT code, with a smooth cutoff about 450 eV, Gaussian smearing of 0.01 eV, a dipole correction and a search for lower electronic states at each minimum and top. Structures, and every value that names no other method, are from r²SCAN+rVV10 on Γ alone, at its own lattice constant. The values of HSE06+rVV10, rev-vdW-DF2, RPBE are single points at those structures, and not their own minima or saddles. HSE06's rVV10 has our DFT code's own fitted damping. RPBE has no dispersion. Each value under energies includes the change that r²SCAN+rVV10 gave on a Γ-centred 3×3 k-mesh. The periodic cell is neutral, with one guest, and the sheet free-standing, with no substrate, metal film or field. Energies are static, with no zero-point or thermal terms, and with collinear spin and no spin–orbit coupling.", "search": "The learned potential PET-MAD-S 1.6 proposed the structures: it dropped the atom on up to ten spots of each face (or of one, where they're alike) and put it at 16 random places in the sheet, all within 3.8 Å of the defect's middle. The minima and tops given here were then relaxed in r²SCAN+rVV10, with every atom free and the cell fixed, the tops by a climbing elastic band. The atom was also dropped into the widest channel in r²SCAN+rVV10 itself. The path is the lowest over all those hops, which may be joined through copies by symmetry. Hops that looked far lower than the highest weren't climbed. No path was tried on which the atom stays behind in place of one of the sheet's, so a lower route may exist.", "lab_check": "The barriers are unchecked, as we found no measured one for a metal's passage through a known opening. Against related measurements, mostly on supported sheets or bulk crystals, r²SCAN+rVV10 missed two of our marks. Taking a top under the free atom's energy plus 0.3 eV as passable, it gave 4 of 5 reported outcomes (3 of them inferred with DFT's help), but not the only one that was blocked, Au at bilayer silica. For K on graphene it gave a binding 46% (0.46 eV) stronger, and a height just over 7% lower, than those on graphite, against marks of 25% and 7%. It met our marks on 6 bond lengths in graphene's holes (1.2% off on average; 4 are EXAFS fits of N-doped carbon powders) and on adatoms' sites and magnetism (5 of 6 right, but not Co's site).", "known_errors": "The search can miss a lower path or minimum. A second one, with other random starts and twice the effort, moved 5 of 58 random cases' barriers by over 0.1 eV: one down by 0.4 eV (53%), and four up by 8 to 14%. Another learned potential led DFT to a barrier over 0.1 eV lower in 2 of 27 (by 4 to 5%), and to such a deeper minimum in 1 of 28 (by 7% of its binding). Cells about twice as large moved 10 barriers by 0.05 eV on average (1.5% of their mean, but 45% of the smallest), and their binding energies by up to 7%, though the cases that depend most on the k-mesh weren't among them. In 4 cases VASP, on the same structures, differed by up to 0.02 eV in the barrier (at most 8%) and up to 0.13 eV in the binding energy (29% of that one).", "definitions": "A minimum counts if the guest has pulled none of the sheet's atoms from its place and lies within 4.6 Å of the defect's axis, or else only where no other was found. A landing is the lowest such one that an atom dropped from that side relaxed into, which can lie within the sheet, or at which the proposed paths stopped at over 2.1 Å from the middle on that side, if the way from there has the same top. A barrier is the path's top over that landing, so it leaves out the energy to get away again afterwards. The binding energy is the free atom's and the empty sheet's, less that of the deepest minimum that counts, which needn't lie on the path. A height is over the sheet's middle plane, as that lies about the atom. The solid metal is β-Sn.", "empty_sheet": {"cell": "Mo26S48", "unstrained_lattice_constant_A": 3.172, "faces_are_alike": true, "widest_straight_channel_radius_to_the_nuclei_A": 3.09, "cell_moment_muB": {"r²SCAN+rVV10": 6.0, "HSE06+rVV10": 6.0, "rev-vdW-DF2": 6.0, "RPBE": 6.0}, "highest_filled_and_lowest_empty_level_from_the_upper_vacuum_eV": {"r²SCAN+rVV10": [-5.71, -5.42], "HSE06+rVV10": [-6.04, -5.33]}, "about": "This is the lowest form that was found from starts near the plain cut. One whose atoms have hopped to other sites could be lower.", "largest_move_as_the_opening_relaxed_A": 0.31}, "free_atom_moment_muB": {"r²SCAN+rVV10": 2.0, "HSE06+rVV10": 2.0, "rev-vdW-DF2": 2.0, "RPBE": 2.0}, "outcome": "From above the atom relaxes as far as it does from below, so no barrier was found on the way in. What holds it back is the depth of its minimum. In r²SCAN+rVV10 the opening holds the atom 6.3 eV more tightly than the perfect sheet does, so getting away costs more than passing.", "energies": {"barrier_from_above_eV": {"r²SCAN+rVV10": 0.0}, "binding_energy_eV": {"r²SCAN+rVV10": 7.54, "HSE06+rVV10": 7.75, "rev-vdW-DF2": 7.45, "RPBE": 6.6}, "deepest_minimum_over_the_solid_metal_eV": {"r²SCAN+rVV10": -4.15}, "deepest_minimum_over_an_adatom_on_the_perfect_sheet_eV": {"r²SCAN+rVV10": -6.35, "HSE06+rVV10": -6.6, "rev-vdW-DF2": -6.24, "RPBE": -5.97}}, "agreement": {"binding_energy": "The 4 functionals span 1.15 eV (15% of r²SCAN+rVV10's value), and agree on the sign."}, "landing_from_above": {"height_A": 0.01, "nearest_neighbours_A": {"Mo": [3.0, 3.0, 3.0, 3.0, 3.0, 3.0]}, "guest_hirshfeld_moment_muB": 0.02, "guest_bader_charge_e": -0.23, "largest_move_of_a_sheet_atom_A": 0.18, "cell_moment_muB": {"r²SCAN+rVV10": 2.0, "HSE06+rVV10": 2.0, "rev-vdW-DF2": 2.0, "RPBE": 2.0}, "highest_filled_and_lowest_empty_level_from_the_upper_vacuum_eV": {"r²SCAN+rVV10": [-5.92, -5.35], "HSE06+rVV10": [-6.21, -5.23]}}, "structures": {"about": "Cartesian positions in Å, from r²SCAN+rVV10, of the guest and of 24 of the sheet's atoms about its way.", "cell": [[14.276, 8.242, 0.0], [-14.276, 8.242, 0.0], [0.0, 0.0, 17.0]], "empty": ["Mo 3.09 -0.19 0.00", "S 4.68 -0.92 1.57", "S 4.68 -0.92 -1.57", "S -2.93 1.67 1.52", "S -2.93 1.67 -1.52", "Mo -1.41 2.75 0.00", "S -1.55 4.52 1.56", "S -1.55 4.52 -1.56", "Mo 1.41 2.75 0.00", "S 2.93 1.67 1.52", "S 2.93 1.67 -1.52", "S 1.55 4.52 1.56", "S 1.55 4.52 -1.56", "Mo -1.73 -2.60 0.00", "S 0.00 -3.36 1.51", "S 0.00 -3.36 -1.51", "Mo 1.73 -2.60 0.00", "S 3.16 -3.60 1.57", "S 3.16 -3.60 -1.57", "S -3.16 -3.60 1.57", "S -3.16 -3.60 -1.57", "S -4.68 -0.92 1.57", "S -4.68 -0.92 -1.56", "Mo -3.09 -0.19 0.00"], "landing_from_above": ["Sn 0.00 0.00 0.00", "Mo 3.00 -0.07 0.00", "S 4.62 -0.88 1.55", "S 4.62 -0.88 -1.55", "S -3.01 1.74 1.55", "S -3.01 1.74 -1.55", "Mo -1.44 2.63 0.00", "S -1.55 4.44 1.55", "S -1.55 4.44 -1.55", "Mo 1.44 2.63 0.00", "S 3.01 1.74 1.55", "S 3.01 1.74 -1.55", "S 1.55 4.44 1.55", "S 1.55 4.44 -1.55", "Mo -1.56 -2.56 0.00", "S 0.00 -3.48 1.55", "S 0.00 -3.48 -1.55", "Mo 1.56 -2.56 0.00", "S 3.07 -3.56 1.55", "S 3.07 -3.56 -1.55", "S -3.07 -3.56 1.55", "S -3.07 -3.56 -1.55", "S -4.62 -0.88 1.55", "S -4.62 -0.88 -1.55", "Mo -3.00 -0.07 0.00"]}, "run_times": ["relaxation with r²SCAN+rVV10 in our DFT code (3 atoms): 6 s on 8 vCPUs (AMD EPYC).", "starting structures, relaxed by the learned potential PET-MAD-S 1.6 (74 atoms): 49 s on 4 vCPUs (AMD EPYC).", "r²SCAN+rVV10 relaxations in our DFT code, with searches for lower electronic states, 21 runs (74 to 75 atoms): 271 to 1,547 s each on 16 vCPUs (AMD EPYC).", "a search for resting places and paths, by the learned potential PET-MAD-S 1.6 (75 atoms): 137 s on 8 vCPUs (Intel Xeon).", "single points in our DFT code, with searches for lower electronic states, by r²SCAN+rVV10, rev-vdW-DF2, RPBE, 3 runs (1 to 75 atoms): 136 to 1,151 s each on 16 vCPUs (AMD EPYC).", "HSE06+rVV10 single point in our DFT code, started from r²SCAN+rVV10's, with searches for lower electronic states, 3 runs (1 to 75 atoms): 23 to 161 s each on one H200.", "r²SCAN+rVV10 relaxation of the solid metal in our DFT code (2 atoms): 20 s on 8 vCPUs (AMD EPYC)."]}